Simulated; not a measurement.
{"formula": "Sr3CoPtO6", "space_group": "C2/c", "property": "relaxed structure and formation energy", "method": {"name": "r²SCAN+U (U = 2.3 eV on Co)", "program": "dft", "known_error": "On oxides and halides with a U in our tests, it missed measured formation enthalpies by 0.03 eV per atom and volumes by 1% on average. Its competing phases and elements may have used any of our builds. Put on one zero, their energies agreed within 0.13 meV per atom in nine of ten, but about one magnetic run in fifty ended in another state."}, "notes": ["The values with spin–orbit coupling rest on a further run, with no atom moved and the spins started along c. All the others leave it out.", "The hull is built from a list of measured and predicted phases of these elements, in the same method. Most of those were relaxed by a learned potential and then loosely by DFT, which in a few left the potential's cell as it was.", "The energies of the metals with a U, and of O₂, F₂ and Cl₂, each have a shift that is fitted to measured formation enthalpies.", "A label such as Sr1 counts that element's sites, in the structure's order.", "The formation energy is relative to fcc Sr (ferromagnetic in r²SCAN, unlike the real metal; the moments lower that metal by about 8 meV per Sr atom), Co's fitted energy, fcc Pt and O₂'s fitted energy.", "Our list of phases has no other structure of this formula, so none was compared.", "In our tests on oxides, the gap in r²SCAN with a U missed measured ones by 0.5 eV on average, and was about as often too wide as too narrow.", "r²SCAN+U can choose the wrong magnetic order, or give one to a crystal that really has none.", "With a U, an order of the d orbitals can distort a crystal far more than it really does."], "caution": "Some of these results are doubtful; see the notes after them.", "values": {"formation_energy_eV_per_atom": -2.259, "energy_above_hull_meV_per_atom": 0, "band_gap_eV": 2.82, "gap_is_direct": false, "least_direct_gap_eV": 2.99, "density_g_per_cm3": 6.8, "volume_Å3_per_atom": 13.6, "magnetic_order": "ferromagnetic", "kind_of_order_is_decided_in_this_method": false, "net_moment_μB_per_formula_unit": 3.0, "formation_energy_with_spin_orbit_eV_per_atom": -2.266, "band_gap_with_spin_orbit_eV": 2.75, "dimensions_of_bonding": 3, "is_polar": false, "nearest_neighbours_Å": {"Pt–O": 2.02, "Co–O": 2.15, "Sr–O": 2.47}, "neighbours": {"Sr1 and Sr2": "8 O at 2.47 to 2.72 Å", "Co": "6 O (2 at 2.15, 2 at 2.19 and 2 at 2.23 Å) [CoO₆ trigonal prism]", "Pt": "6 O (2 at 2.02 and 4 at 2.03 Å) [PtO₆ octahedron, angles 84 to 96°]", "O1, O2 and O3": "1 Pt at 2.02 to 2.03 Å, 1 Co at 2.15 to 2.23 Å and 4 Sr at 2.47 to 2.72 Å"}, "shortest_distances_of_other_pairs_Å": {"Co–Pt": 2.82, "Sr–Pt": 3.19, "Sr–Co": 3.47, "Sr–Sr": 3.58}, "lowest_mixture_of_other_formulas": [{"formula": "Sr4PtO6", "space_group": "R-3c", "share_of_atoms": 0.667, "formation_energy_eV_per_atom": -2.569, "structure_is_from": "the Materials Project"}, {"formula": "Co3O4", "space_group": "Fd-3m", "share_of_atoms": 0.212, "formation_energy_eV_per_atom": -1.309, "structure_is_from": "the Materials Project"}, {"formula": "Sr3Pt2O6", "space_group": "C2/c", "share_of_atoms": 0.111, "formation_energy_eV_per_atom": -2.131, "structure_is_by_analogy": true}, {"formula": "Pt", "share_of_atoms": 0.01}], "energy_above_that_mixture_meV_per_atom": -32}, "structure": {"cell": {"a": 9.334, "b": 9.603, "c": 6.679, "beta": 92.2}, "sites": [["Sr", "4e", 0, 0.1129, 0.25], ["Sr", "8f", 0.1836, 0.4312, 0.3859], ["Co", "4e", 0, 0.746, 0.25], ["Pt", "4c", 0.25, 0.25, 0], ["O", "8f", 0.0589, 0.3453, 0.0355], ["O", "8f", 0.1269, 0.0873, 0.9058], ["O", "8f", 0.2234, 0.3158, 0.7131]], "relaxed_in": "r²SCAN+U (U = 2.3 eV on Co)", "before_relaxation": {"source": "a calculated one from the Materials Cloud three-dimensional crystals database, as copied in the data set Massive Atomic Diversity", "space_group": "R-3c", "cell": {"a": 9.487, "c": 11.227}, "sites": [["Sr", "18e", 0.3626, 0, 0.25], ["Co", "6a", 0, 0, 0.25], ["Pt", "6b", 0, 0, 0], ["O", "36f", 0.0192, 0.1716, 0.3852]]}}, "notes_on_the_results": {"notes": ["A learned potential took the relaxation's first steps, and DFT finished it. Its relaxation looked for no distortion of lower symmetry, except any that an order of spins or orbitals brings. A separate calculation of its harmonic phonons, in the same method, gave an imaginary mode. That may mean that the crystal would distort at 0 K, but in a metal or a magnet it can also be only an error of that calculation. These values are for the structure as given.", "Another state ties with parallel spins, which are shown by convention.", "The lowest orders that were compared lie within 1 meV per magnetic atom of each other, so in this method the crystal would order only below about 10 K, if at all, unless other pairs of spins couple more strongly.", "The crystal's relaxation began in space group R-3c with 22 atoms in the primitive cell, and didn't keep that symmetry.", "Through its 8 O, each Sr shares faces with 4 Sr and 2 Pt, edges with 4 Sr and 3 Co, and corners with 4 Sr, 2 Co and 2 Pt. Through its 6 O, Co shares faces with 2 Pt, edges with 9 Sr, and corners with 6 Sr. Through its 6 O, Pt shares faces with 6 Sr and 2 Co, and corners with 6 Sr.", "The magnetic order is undecided, since the lowest states are too close to rank with confidence.", "The gap depends on the order: in r²SCAN+U and on the same k-points, another state, with opposed spins and no net moment, has a gap that is 0.17 eV wider.", "Occupations of the d shells' natural orbitals, out of 1 for each spin, with U = 2.3 eV on Co: Co, majority 1.00 × 4, 0.99 and minority 0.99 × 2, 0.13, 0.12, 0.05.", "The electrons with a U may settle in several states, and this is the lowest that a search found in this cell. The orbitals with a U have less symmetry than the starting structure, and the atoms were free to follow.", "The band gap runs from the top of the valence bands at the zone-boundary point k = (0.5, 0.5, −0.5) in the majority spin to the bottom of the conduction bands at a point near k = (0.58, 0.06, 0.07) in the other. The least direct gap within one spin lies at the zone-boundary point k = (0.5, 0.5, −0.5). Here k is in the reciprocal axes of the conventional cell."]}, "run_times": {"relaxation_and_ground_state": ["The learned potential PET-OMat, first guess at the structure, which DFT may not use (22 atoms): 8 s on 4 vCPUs (AMD EPYC).", "r²SCAN+U single point (22 atoms, 32 k-points, spin-polarised): 35 s on 4 vCPUs (AMD EPYC).", "r²SCAN+U search for the lowest filling of the orbitals, 3 runs (22 atoms, spin-polarised, light settings): from 17 s (12 k-points) to 4.8 min (3×3×3 k-mesh) on 4 vCPUs (AMD EPYC), summing to 7.7 min.", "r²SCAN+U single point, 10 runs (22 atoms): from 12 s (32 k-points, light settings) to 26 s (32 k-points, spin-polarised) on 4 vCPUs (AMD EPYC), summing to 3.2 min.", "r²SCAN+U single point, 9 runs (44 atoms, spin-polarised): from 16 s (16 k-points, light settings) to 59 s (64 k-points) on 16 vCPUs, summing to 3.8 min.", "r²SCAN+U relaxation, 4 runs (22 atoms, spin-polarised): from 18 s (32 k-points, 3 steps) to 23 s (128 k-points, 2 steps) on 16 vCPUs (AMD EPYC), summing to 80 s.", "r²SCAN+U single point with band energies, 3 runs (22 atoms, spin-polarised): from 11 s (24 k-points, bands at 14 k-points) to 34 s (128 k-points, bands at 75 k-points) on 16 vCPUs (AMD EPYC), summing to 68 s.", "r²SCAN+U+SOC single point with band energies (22 atoms, 24 k-points, bands at 14 k-points): 83 s on 16 vCPUs (AMD EPYC).", "Together these used 2.8 vCPU-hours."]}}